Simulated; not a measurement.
{"formula": "SrAu2SnSe4", "space_group": "I222", "property": "Seebeck coefficient against doping and temperature", "of": {"carriers": "holes"}, "method": {"name": "Boltzmann equation at a constant relaxation time, on HSE06's bands with spin–orbit coupling, as our own script fitted them to its levels and r²SCAN's", "program": "The DFT code and BoltzTraP2 26.3.1", "known_error": "In our tests on 16 doped crystals with gaps under 1 eV in r²SCAN, it missed 66 measured coefficients by 20 μV/K in the median, and nine in ten by under 70."}, "notes": ["Each mass is that of one parabolic band with as many holes and the same conductivity or Seebeck coefficient.", "The values without an axis are for grains of all orientations side by side.", "While one sign of carrier conducts, the coefficient depends on how the relaxation time changes with energy, and not on its length. The second set of values has scattering in proportion to the density of states, which in doped crystals missed measurements by more, nearly always falling short, and sometimes had the wrong sign.", "The highest power factor is sought among the dopings of 10¹⁷ to 10²¹ per cm³ that give the coefficient the carriers' own sign, and leave the Fermi level within 0.5 eV of the gap.", "Doping only moves the Fermi level in the static crystal's bands, which is crude at 10²¹ per cm³. Phonon drag and polarons are left out, and whether the crystal can be so doped or so heated isn't calculated."], "caution": "Some of these results are doubtful; see the notes after them.", "structure": {"cell": {"a": 6.806, "b": 7.849, "c": 8.288}, "sites": [["Sr", "2a", 0, 0, 0], ["Au", "4h", 0.5, 0.3105, 0], ["Sn", "2d", 0, 0.5, 0], ["Se", "8k", 0.2136, 0.3077, 0.1776]], "relaxed_in": "r²SCAN+rVV10", "starting_structure": "a calculated one, made by putting other elements into a structure from the Materials Project or the Crystallography Open Database and relaxing it with the learned potential PET-OMat"}, "values": {"net_doping_per_cm3": [1e+18, 1e+19, 1e+20, 1e+21], "seebeck_coefficient_microvolt_per_K": {"300 K": [436, 242, 81, null], "600 K": [520, 324, 140, null], "900 K": [569, 372, 182, 46]}, "seebeck_coefficient_with_scattering_by_density_of_states_microvolt_per_K": {"300 K": [397, 205, 57, null], "600 K": [478, 282, 103, null], "900 K": [522, 326, 137, -2]}, "seebeck_coefficient_by_axis_microvolt_per_K": {"a": {"300 K": [452, 258, 95, null], "600 K": [543, 346, 162, null], "900 K": [595, 399, 209, 63]}, "b": {"300 K": [430, 236, 76, null], "600 K": [512, 315, 132, null], "900 K": [559, 362, 173, 44]}, "c": {"300 K": [437, 243, 81, null], "600 K": [520, 323, 138, null], "900 K": [567, 370, 179, 39]}}, "conductivity_over_relaxation_time_1e18_per_ohm_m_s": {"300 K": [0.052, 0.52, 5.2, null], "600 K": [0.051, 0.51, 5.0, null], "900 K": [0.049, 0.49, 4.7, 32]}, "conductivity_over_relaxation_time_by_axis_1e18_per_ohm_m_s": {"a": {"300 K": [0.018, 0.18, 2.1, null], "600 K": [0.02, 0.2, 2.2, null], "900 K": [0.022, 0.22, 2.3, 23]}, "b": {"300 K": [0.051, 0.51, 4.7, null], "600 K": [0.048, 0.47, 4.4, null], "900 K": [0.044, 0.44, 4.1, 24]}, "c": {"300 K": [0.086, 0.87, 8.7, null], "600 K": [0.086, 0.86, 8.3, null], "900 K": [0.082, 0.81, 7.8, 50]}}, "undoped_seebeck_coefficient_microvolt_per_K": {"600 K": -53, "900 K": 112}, "undoped_seebeck_coefficient_with_scattering_by_density_of_states_microvolt_per_K": {"600 K": -251, "900 K": 118}, "undoped_seebeck_coefficient_by_axis_microvolt_per_K": {"a": {"600 K": -766, "900 K": -405}, "b": {"600 K": -20, "900 K": 142}, "c": {"600 K": 500, "900 K": 446}}, "undoped_conductivity_over_relaxation_time_1e18_per_ohm_m_s": {"600 K": 1.4e-05, "900 K": 0.0017}, "undoped_conductivity_over_relaxation_time_by_axis_1e18_per_ohm_m_s": {"a": {"600 K": 1.3e-05, "900 K": 0.0015}, "b": {"600 K": 1.3e-05, "900 K": 0.0015}, "c": {"600 K": 1.6e-05, "900 K": 0.0022}}, "undoped_carriers_of_each_sign_per_cm3": {"600 K": 130000000000000.0, "900 K": 2e+16}, "fermi_level_below_the_valence_band_top_eV": {"300 K": [-0.07, 0.0, 0.12, null], "600 K": [-0.19, -0.06, 0.1, null], "900 K": [-0.33, -0.15, 0.07, 0.49]}, "conductivity_mass_in_electron_masses": {"300 K": [0.54, 0.54, 0.54, null], "600 K": [0.55, 0.55, 0.56, null], "900 K": [0.57, 0.58, 0.59, 0.87]}, "seebeck_mass_in_electron_masses": {"300 K": [0.64, 0.64, 0.61, null], "600 K": [0.62, 0.61, 0.6, null], "900 K": [0.6, 0.6, 0.59, 0.51]}, "highest_power_factor_over_relaxation_time_1e10_W_per_m_K2_s": {"300 K": 3.9, "600 K": 9.8, "900 K": 16}, "doping_at_that_power_factor_per_cm3": {"300 K": 4e+19, "600 K": 9e+19, "900 K": 1e+20}, "seebeck_coefficient_at_that_power_factor_microvolt_per_K": {"300 K": 138, "600 K": 148, "900 K": 154}, "gap_of_these_bands_eV": 1.28}, "ground_state": {"method": "r²SCAN+rVV10", "program": "dft", "energy_above_hull_meV_per_atom": 54, "magnetic_order": "none"}, "notes_on_the_results": {"notes": ["The bands are r²SCAN's, corrected by a fit to HSE06's own levels at 38 k-points. Near the edges the fit misses a point that is left out of it by about 5 meV, on average.", "The bands have a gap of 1.28 eV, against a gap of 0.90 eV in r²SCAN with spin–orbit coupling.", "Within 0.3 eV of their top, the valence bands have maxima at the zone-boundary point k = (0, 0, 1) (one valley). Here k is in the reciprocal axes of the conventional cell. Valleys with a barrier of under 15 meV between them count as one. Where two bands cross, the interpolation can make the crossing look like a valley.", "The sums count the calculated bands' states within 1.2 eV of the band edges, with BoltzTraP2's limit on the Fermi function's argument (fd._FD_XMAX) set to 60. For the second set, our script finds the mean squared velocity at each energy in bins of 0.005 meV, on up to eight randomly shifted k-meshes.", "BoltzTraP2 interpolated the bands from 163 k-points that symmetry leaves distinct, and misses further points near the edges by about 1 meV. As a check, the sums were repeated with those further points in the interpolation, with other random shifts. That changes the given tables of Seebeck coefficients and conductivities by 4% or less, with a coefficient's size taken as at least 86 μV/K and at most 500.", "The undoped values hang on the gap, and the coefficient above all on the assumption that electrons and holes have the same relaxation time. At 600 and 900 K they hold only for a perfect crystal, since a real one's defects can outnumber so few carriers. At 300 K so few carriers cross the gap that they aren't given.", "A null Seebeck coefficient at one doping is where the Fermi level would lie over 0.5 eV beyond the gap, which wasn't calculated.", "The remaining notes are on the crystal's structure and ground state.", "At its size, the gap in r²SCAN+rVV10 is typically 20 to 40% too narrow, by our tests, and can be under half the real one."]}, "run_times": {"this_property": ["r²SCAN single point, 2 runs (8 atoms): 11 s (45 k-points) and 18 s (192 k-points) on 4 vCPUs (AMD EPYC).", "r²SCAN single point with band energies, 2 runs (8 atoms, 108 k-points): 18 s (bands at 8 k-points) and 38 s (bands at 95 k-points) on 4 vCPUs (AMD EPYC).", "r²SCAN+SOC single point with band energies, 5 runs (8 atoms, 96 k-points): from 11 s (bands at 4 k-points) to 69 s (bands at 84 k-points) on 16 vCPUs, summing to 2.3 min.", "Gaussian-process model of a hybrid's correction to the bands, 3 runs: 1 to 2 s each on 4 vCPUs (AMD EPYC), summing to 4 s.", "HSE06+SOC single point with band energies, 2 runs (8 atoms, 3×3×3 k-mesh, light settings): 1.7 min (bands at 12 k-points) and 2.6 min (bands at 18 k-points) on 16 vCPUs (AMD EPYC).", "BoltzTraP2, band interpolation and Boltzmann transport, 2 runs (8 atoms, 8 bands): 9 s (163 irreducible k-points) and 14 s (199 irreducible k-points) on 4 vCPUs (Intel Xeon).", "BoltzTraP2, band interpolation and search for valleys (8 atoms, 8 bands, 163 irreducible k-points): 3 s on 4 vCPUs (AMD EPYC).", "Together these used 1.9 vCPU-hours."]}}